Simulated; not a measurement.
{"material": "amorphous Al₈₈Y₆.₄Ni₅.₆", "nominal_atomic_percent": {"Al": 88.0, "Ni": 5.6, "Y": 6.4}, "how_its_cells_were_made": "The learned potential PET-MAD-S 1.6 cooled 6 melts of about 100 atoms (starting temperature 1100 to 1200 K) at 12 to 13 K/ps, with its pressure corrected to DFT's, to 45% of their starting temperature, and then to 300 K in a few ps. VASP, in r²SCAN at one k-point, without spin, then relaxed each glass's atoms and volume at 0 K. So fast a quench leaves more disorder than a real glass has, and the composition may really crystallise or unmix.", "cell": "Number 3 of 6. One cell's values scatter about the glass's.", "atoms_in_the_cell": {"Al": 88, "Ni": 6, "Y": 6}, "structure": {"method": "A learned potential's quench, relaxed in r²SCAN by VASP.", "cubic_cell_side_angstrom": 11.981, "positions_angstrom": {"Al": [[6.39, 10.14, 3.72], [8.62, 4.28, 10.46], [6.74, 4.28, 6.54], [1.79, 7.06, 5.16], [10.13, 7.01, 2.72], [5.41, 4.4, 1.48], [11.59, 0.68, 5.08], [9.57, 1.02, 7.26], [9.39, 10.21, 3.65], [11.72, 6.23, 8.09], [3.68, 8.53, 0.27], [3.58, 5.59, 11.75], [2.02, 1.91, 5.8], [8.92, 2.18, 0.22], [7.7, 3.41, 2.99], [2.52, 4.36, 4.98], [5.17, 5.4, 8.52], [3.4, 2.81, 0.0], [10.75, 8.97, 0.86], [11.65, 2.07, 0.35], [10.32, 2.04, 9.92], [6.68, 10.77, 8.26], [1.11, 4.4, 0.48], [3.48, 3.73, 9.48], [4.22, 9.5, 7.84], [1.71, 5.91, 9.75], [11.9, 4.84, 5.34], [5.94, 3.92, 10.69], [11.04, 8.86, 8.52], [11.4, 7.47, 10.72], [10.03, 1.16, 2.44], [1.34, 4.04, 7.62], [3.86, 7.0, 6.91], [3.99, 1.79, 2.41], [0.98, 9.91, 5.35], [8.89, 5.34, 4.56], [1.83, 0.56, 1.12], [5.26, 1.39, 9.84], [7.46, 6.03, 2.28], [1.59, 8.12, 7.56], [1.4, 7.2, 0.6], [6.29, 1.88, 0.65], [6.02, 9.92, 0.74], [6.07, 8.44, 6.12], [3.92, 7.44, 9.62], [3.82, 9.15, 4.79], [7.94, 6.58, 6.67], [3.77, 10.41, 2.33], [5.44, 2.83, 4.6], [0.43, 8.55, 2.97], [8.63, 9.06, 7.48], [1.29, 10.01, 0.63], [2.96, 7.32, 2.75], [10.14, 4.16, 1.73], [7.95, 0.44, 10.32], [5.49, 1.09, 6.95], [7.8, 11.33, 5.81], [10.51, 10.67, 6.34], [7.6, 0.71, 3.44], [6.58, 7.75, 8.7], [4.84, 0.23, 4.36], [7.9, 7.88, 4.2], [0.15, 1.49, 7.86], [0.82, 0.16, 10.52], [5.42, 9.61, 10.25], [8.19, 8.66, 1.58], [11.22, 4.78, 10.51], [2.86, 1.41, 8.32], [4.09, 3.5, 6.88], [3.09, 11.45, 6.39], [9.17, 6.73, 9.15], [10.49, 11.6, 0.01], [0.58, 5.75, 2.89], [5.51, 7.96, 2.43], [10.43, 11.39, 9.17], [3.04, 4.59, 2.42], [1.13, 2.82, 10.15], [8.04, 11.56, 1.05], [9.15, 6.44, 0.12], [10.1, 2.98, 4.46], [2.12, 11.92, 3.88], [11.81, 11.24, 2.61], [7.41, 2.55, 8.53], [4.29, 0.04, 0.11], [1.14, 10.7, 8.16], [7.84, 2.12, 5.71], [3.33, 11.19, 9.79], [1.75, 8.85, 10.2]], "Ni": [[5.4, 10.74, 6.11], [11.63, 9.93, 10.68], [7.43, 5.12, 8.66], [7.63, 4.15, 0.65], [11.35, 6.05, 0.76], [5.77, 11.95, 2.07]], "Y": [[8.56, 9.44, 10.61], [5.2, 5.85, 4.46], [9.86, 4.07, 7.47], [6.3, 6.86, 11.49], [0.8, 2.62, 3.07], [10.74, 7.75, 5.6]]}}, "density": {"method": "The volume that VASP's r²SCAN gave after the learned potential's quench.", "known_error": "Against 31 measured amorphous metals it was 3% high on average, and its root-mean-square error in a change was 9%.", "g_per_cm3": 3.15}, "resistivity": {"method": "Calculated by the Kubo–Greenwood formula, in r²SCAN without spin, by our plane-wave PAW DFT code, at 500 eV on a shifted 3×3×3 mesh. The formula's delta function is broadened to a half-width of 0.1 eV at 1/e of its height. The conductivity is averaged over the axes. The structure is VASP's relaxed one, with no thermal motion, so the temperature enters only by the Fermi function. Spin–orbit coupling, localisation beyond the cell, and a real sample's impurities, voids and surfaces are left out.", "known_error": "It narrowly missed our bar on 93 measured amorphous metals with under 40% of Mn, Fe and Co. It was about 10% low on average, and the root-mean-square error of the logarithm was 26% (32% among films), against 53% for one constant. By a split made afterwards, the 71 that are based on transition metals give 21% against 28%, with 83% of clearly different pairs in the right order, where our bar is 85%. All ten that measure over 300 µΩ cm came out at 0.4 to 0.7 of that. Only one of the 93 held nitrogen, and none was a boride or phosphide of an early transition metal.", "cautions": ["Some of these results are doubtful; see the notes after them."], "at_300_k_microohm_cm": 59.9, "at_other_broadenings_microohm_cm": {"0.05 eV": 72.5, "0.2 eV": 56.1, "0.4 eV": 60.2}, "notes_on_the_results": {"cautions": ["In this cell, the program found no broadening at which the conductivity is level at 300 K.", "Halving or doubling the broadening changes it by over a fifth, so it isn't converged.", "Among the 16 checked alloys that were calculated at under 100 µΩ cm, one constant did nearly as well as this method (27% against 24%), and so good a conductor can need a larger cell."]}}, "density_of_states": {"method": "Our sums over the same levels, in r²SCAN without spin, by our plane-wave PAW DFT code, each broadened by exp(−x²/s²) with s = 0.15 eV, and counting both spins.", "known_error": "It wasn't checked against measurements. A measured Sommerfeld coefficient is larger than the bare one, by the electrons' coupling to vibrations and spins.", "at_the_fermi_level_per_ev_and_atom": 0.38}, "run_times": ["r²SCAN ground state and Kubo–Greenwood sums in our DFT code (100 atoms): 75 s on 16 vCPUs (AMD EPYC)."]}